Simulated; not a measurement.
{"formula": "Nb3SICl6", "space_group": "P3m1", "property": "relaxed structure and formation energy", "method": {"name": "r²SCAN+rVV10", "program": "dft", "known_error": "On layered crystals in our tests, it missed measured formation enthalpies by 0.08 eV per atom and volumes by 1.9% on average. Its competing phases and elements may have used any of our builds. Put on one zero, their energies agreed within 0.13 meV per atom in nine of ten, but about one magnetic run in fifty ended in another state."}, "notes": ["A learned potential took the relaxation's first steps, and DFT finished it. No distortion of lower symmetry was looked for, except any that an order of spins or orbitals brings, so the crystal may be unstable against one.", "The values with spin–orbit coupling rest on a further run, with no atom moved. All the others leave it out.", "The hull is built from a list of measured and predicted phases of these elements, in the same method. Most of those were relaxed by a learned potential and then loosely by DFT, which in a few left the potential's cell as it was.", "In our tests the cohesive energies of 22 transition metals missed by 0.4 eV per atom on average, and a compound carries its elements' errors in proportion.", "A label such as Cl1 counts that element's sites, in the structure's order.", "The formation energy is relative to bcc Nb, orthorhombic S₈, solid I₂ and Cl₂ molecules.", "Our list of phases has no other structure of this formula, so none was compared."], "caution": "Some of these results are doubtful; see the notes after them.", "values": {"formation_energy_eV_per_atom": -1.523, "energy_above_hull_meV_per_atom": 12, "cohesive_energy_eV_per_atom": 4.5, "band_gap_eV": 0.99, "gap_is_direct": true, "least_direct_gap_eV": 0.99, "density_g_per_cm3": 4.16, "volume_Å3_per_atom": 23.59, "magnetic_order": "none", "formation_energy_with_spin_orbit_eV_per_atom": -1.52, "band_gap_with_spin_orbit_eV": 0.99, "least_direct_gap_with_spin_orbit_eV": 0.99, "dimensions_of_bonding": 2, "is_polar": true, "nearest_neighbours_Å": {"Nb–S": 2.4, "Nb–Cl": 2.41, "Nb–I": 2.95}, "neighbours": {"Nb": "1 S at 2.40 Å, 4 Cl (2 at 2.41 and 2 at 2.56 Å), 2 Nb at 2.84 Å and 1 I at 2.95 Å [NbSCl₄I octahedron, angles 80 to 107°]", "S": "3 Nb at 2.40 Å", "I": "3 Nb at 2.95 Å", "Cl1": "2 Nb at 2.56 Å (107° apart)", "Cl2": "2 Nb at 2.41 Å (72° apart)"}, "lowest_mixture_of_other_formulas": [{"formula": "Nb3SCl7", "space_group": "P3m1", "share_of_atoms": 0.857, "formation_energy_eV_per_atom": -1.661, "structure_is_by_analogy": true}, {"formula": "Nb3SI7", "space_group": "P6_3mc", "share_of_atoms": 0.143, "formation_energy_eV_per_atom": -0.774, "structure_is_by_analogy": true}], "energy_above_that_mixture_meV_per_atom": 12}, "structure": {"cell": {"a": 6.953, "c": 6.197}, "sites": [["Nb", "3d", 0.1359, 0.8641, 0], ["S", "1a", 0, 0, 0.2842], ["I", "1b", "1/3", "2/3", 0.7189], ["Cl", "3d", 0.5, 0.5, 0.2078], ["Cl", "3d", 0.835, 0.165, 0.7494]], "relaxed_in": "r²SCAN+rVV10", "before_relaxation": {"source": "a calculated one, made by putting other elements into a structure from the Materials Project or the Crystallography Open Database and relaxing it with the learned potential PET-OMat", "space_group": "P3m1", "cell": {"a": 7.095, "c": 6.571}, "sites": [["Nb", "3d", 0.1353, 0.8647, 0], ["S", "1a", 0, 0, 0.2676], ["I", "1b", "1/3", "2/3", 0.7366], ["Cl", "3d", 0.4979, 0.5021, 0.1928], ["Cl", "3d", 0.8391, 0.1609, 0.7594]]}}, "notes_on_the_results": {"notes": ["Through its 1 S, 1 I and 4 Cl, Nb shares edges with 4 Nb.", "The strongest bonds, judged by their lengths, form layers, and the shortest contact between those is S–Cl at 3.50 Å.", "No lower state came from starting with parallel or opposed spins.", "The band gap is direct, at M.", "At its size, the gap in r²SCAN+rVV10 is typically 20 to 40% too narrow, by our tests, and can be under half the real one."]}, "run_times": {"relaxation_and_ground_state": ["The learned potential PET-MAD, first guess at the structure, which DFT may not use (11 atoms): 11 s on 4 vCPUs (AMD EPYC).", "r²SCAN+rVV10 single point, 5 runs (11 atoms): from 7 s (48 k-points, light settings) to 17 s (6×6×6 k-mesh) on 4 vCPUs (AMD EPYC), summing to 63 s.", "r²SCAN+rVV10 relaxation, 2 runs (11 atoms): 7 s (162 k-points, 2 steps) and 13 s (80 k-points, 8 steps) on 16 vCPUs (AMD EPYC).", "r²SCAN+rVV10 single point with band energies (11 atoms, 48 k-points, bands at 55 k-points): 10 s on 16 vCPUs (AMD EPYC).", "r²SCAN+rVV10 single point with band energies, 2 runs (11 atoms, 48 k-points): 15 s (bands at 19 k-points) and 18 s (bands at 30 k-points) on 4 vCPUs (AMD EPYC).", "r²SCAN+rVV10+SOC single point with band energies (11 atoms, 36 k-points, bands at 9 k-points): 9 s on 16 vCPUs (AMD EPYC).", "Together these used 18 vCPU-minutes."]}}